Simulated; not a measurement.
{"formula": "Ti4AlBi2", "space_group": "I4/mcm", "property": "surface energy and work function", "of": {"face": "(1 0 1)", "termination": "Ti, with Bi at 0.25 Å beneath it as cut"}, "method": {"name": "r²SCAN on a slab", "program": "dft", "known_error": "In our r²SCAN tests on four faces of Fe and Ni, work functions were 0.25 to 1.0 eV too low, and Fe's mean surface energy matched measurement; other magnets' are untested."}, "notes": ["The slab was started in the crystal's magnetic order, and no other was tried at the face.", "The surface stress is rough: in our test on one face of a metal, it went from 0.8 to 1.9 N/m with the mesh and the thickness.", "The moments are sizes, for each element's outermost atoms, however deep those lie. Each is within a sphere whose radius is about 0.4 of its atom's shortest bond, so a change in that bond at the face changes the value by that alone.", "The cut breaks 16.0 Ti–Bi (2.91 to 3.05 Å), 16.0 Ti–Ti (3.11 to 3.38 Å), 6.4 Ti–Al (2.70 Å) and 1.6 Al–Al (2.52 Å) bonds per nm², for the two new faces together.", "The slab is bare and stoichiometric. A learned potential (PET-OMat) chose its cut and starting positions, from which r²SCAN relaxed it. A reconstruction may have been missed, and no other thickness was tried.", "The values leave out spin–orbit coupling.", "The remaining notes are on the crystal's structure and ground state.", "r²SCAN can give a metal moments that are too large, or that the real one lacks, and can choose the wrong order."], "values": {"surface_energy_J_per_m2": 1.27, "work_function_eV": 3.92, "tensile_surface_stress_averaged_over_directions_N_per_m": 0.4, "outer_atoms_move_out_from_slab_middle_A": {"Ti": -0.41}, "moment_within_spheres_of_topmost_atoms_μB": {"Ti": 1.28}, "their_moment_within_spheres_in_the_crystal_μB": {"Ti": 0.73}}, "structure": {"cell": {"a": 10.641, "c": 5.044}, "sites": [["Ti", "16k", 0.0867, 0.2072, 0], ["Al", "4a", 0, 0, 0.25], ["Bi", "8h", 0.141, 0.641, 0]], "relaxed_in": "r²SCAN", "starting_structure": "a calculated one, made by putting other elements into a structure from the Materials Project or the Crystallography Open Database and relaxing it with the learned potential PET-OMat", "slab": {"atoms": 42, "thickness_A": 13.7, "surface_cell": {"a": 7.94, "b": 7.94, "gamma": 84.2}}}, "ground_state": {"method": "r²SCAN", "program": "dft", "energy_above_hull_meV_per_atom": 0, "magnetic_order": "ferromagnetic"}, "run_times": {"this_property": ["The learned potential PET-OMat, first guess at the structure, which DFT may not use (14 atoms): 9 s on 4 vCPUs (AMD EPYC).", "The learned potential PET-OMat, screening and relaxations of candidate slabs, 3 runs (at most 96 atoms): from 56 s (1 face) to 3.6 min (12 faces) on 16 vCPUs, summing to 5.8 min.", "r²SCAN relaxation in a fixed cell, 4 runs (spin-polarised, cell with vacuum): from 2.0 min (28 atoms, 32 k-points, 7 steps) to 3.2 min (28 atoms, 32 k-points, 6 steps) on 16 vCPUs, summing to 10 min.", "r²SCAN single point, 7 runs (spin-polarised): from 96 s (28 atoms, 66 k-points, cell with vacuum) to 2.4 min (56 atoms, 44 k-points, cell with vacuum) on 16 vCPUs, summing to 14 min.", "Together these used 8.1 vCPU-hours.", "These runs were for 4 cuts of its faces together."]}}